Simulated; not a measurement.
{"formula": "Na9Sn4", "space_group": "P6_3/mmc", "property": "relaxed structure and formation energy", "method": {"name": "r²SCAN", "program": "dft", "known_error": "On alloys and other crystals with few anions or none in our tests, it missed measured formation enthalpies by 0.05 eV per atom and volumes by 1.5% on average. Its competing phases and elements may have used any of our builds. Put on one zero, their energies agreed within 0.13 meV per atom in nine of ten, but about one magnetic run in fifty ended in another state."}, "notes": ["The values with spin–orbit coupling rest on a further run, with no atom moved. All the others leave it out.", "The hull is built from a list of measured and predicted phases of these elements, in the same method. Most of those were relaxed by a learned potential and then loosely by DFT, which in a few left the potential's cell as it was.", "The states at the Fermi level are averaged over about 0.1 eV.", "A label such as Na1 counts that element's sites, in the structure's order.", "The formation energy is relative to bcc Na and grey Sn.", "The relaxed crystal is itself among the listed phases, one from the Materials Project.", "r²SCAN puts grey tin, the reference for Sn, about 0.1 eV per atom too far below white tin, the metal (against the real difference in Mehl et al., arXiv:2010.07168). So a metal's formation energy can be about 0.1 eV too high for each Sn atom, as our fit to measured intermetallics also finds, with a wide scatter. That changes its energy above the hull only where elemental Sn is a competing phase."], "structure": {"cell": {"a": 5.39, "c": 28.88}, "sites": [["Na", "2c", "1/3", "2/3", 0.25], ["Na", "4e", 0, 0, 0.1802], ["Na", "4f", "1/3", "2/3", 0.0179], ["Na", "4f", "1/3", "2/3", 0.1339], ["Na", "4f", "1/3", "2/3", 0.5927], ["Sn", "4e", 0, 0, 0.0511], ["Sn", "4f", "1/3", "2/3", 0.7013]], "relaxed_in": "r²SCAN", "before_relaxation": {"source": "a measured one from the Crystallography Open Database", "space_group": "Cmcm", "cell": {"a": 5.42, "b": 9.39, "c": 29.62}, "sites": [["Na", "4c", 0, 0.184, 0.25], ["Na", "8f", 0, 0.13, 0.135], ["Na", "8f", 0, 0.149, 0.582], ["Na", "8f", 0, 0.171, 0.023], ["Na", "8f", 0, 0.493, 0.656], ["Sn", "8f", 0, 0.1658, 0.7022], ["Sn", "8f", 0, 0.5, 0.0482]]}}, "values": {"formation_energy_eV_per_atom": -0.246, "energy_above_hull_meV_per_atom": 0, "cohesive_energy_eV_per_atom": 1.99, "band_gap_eV": 0.0, "states_at_fermi_level_per_eV_per_atom": 0.3, "unenhanced_sommerfeld_coefficient_mJ_per_K2_per_mol_of_atoms": 0.7, "density_g_per_cm3": 3.12, "volume_Å3_per_atom": 27.94, "magnetic_order": "none", "formation_energy_with_spin_orbit_eV_per_atom": -0.248, "band_gap_with_spin_orbit_eV": 0.0, "states_at_fermi_level_with_spin_orbit_per_eV_per_atom": 0.3, "dimensions_of_bonding": 3, "is_polar": false, "nearest_neighbours_Å": {"Sn–Sn": 2.81, "Na–Sn": 3.14, "Na–Na": 3.19}, "neighbours": {"Na1": "8 Na (2 at 3.35 and 6 at 3.71 Å) and 6 Sn at 3.41 Å", "Na2": "4 Sn (3 at 3.17 and 1 at 3.73 Å) and 10 Na at 3.39 to 4.03 Å", "Na3": "8 Na (5 at 3.19 to 3.35 and 3 at 3.79 Å) and 6 Sn (3 at 3.26 and 3 at 3.69 Å)", "Na4": "8 Na (3 at 3.33, 2 at 3.35 and 3 at 3.39 Å) and 6 Sn (3 at 3.67 and 3 at 3.92 Å)", "Na5": "4 Sn (1 at 3.14 and 3 at 3.34 Å) and 7 Na (1 at 3.19, 3 at 3.33 and 3 at 3.79 Å)", "Sn1": "1 Sn at 2.95 Å and 13 Na at 3.26 to 3.92 Å", "Sn2": "1 Sn at 2.81 Å and 10 Na at 3.14 to 3.67 Å"}, "lowest_mixture_of_other_formulas": [{"formula": "Na5Sn2", "space_group": "R-3m", "share_of_atoms": 0.673, "formation_energy_eV_per_atom": -0.241, "structure_is_from": "the Materials Project"}, {"formula": "Na11Sn6", "space_group": "Cmcm", "share_of_atoms": 0.327, "formation_energy_eV_per_atom": -0.255, "structure_is_by_analogy": true}], "energy_above_that_mixture_meV_per_atom": 0}, "measured": ["The calculation began from the structure of COD 7221166 (Zeitschrift für Naturforschung B 33, 275, 1978).", "Measured on Na9Sn4 (Cmcm): volume 28.99 Å³/atom (diffraction)."], "notes_on_the_results": {"notes": ["DFT reaches this structure both by itself and after a learned potential has taken the relaxation's first steps. No distortion of lower symmetry was looked for, except any that an order of spins or orbitals brings, so the crystal may be unstable against one.", "The crystal's relaxation began in space group Cmcm with 26 atoms in the primitive cell, and ended within 0.03 Å of the higher symmetry of space group P6_3/mmc.", "Another structure of this formula, one from the Materials Project in space group Cmcm, is level with the crystal, and has nearly the same volume.", "No moments survive from a start with parallel spins."]}, "run_times": {"relaxation_and_ground_state": ["The learned potential PET-MAD, first guess at the structure, which DFT may not use (26 atoms): 16 s on 4 vCPUs (AMD EPYC).", "r²SCAN single point, 4 runs (26 atoms): from 10 s (25 k-points, spin-polarised) to 15 s (48 k-points, light settings) on 16 vCPUs, summing to 52 s.", "r²SCAN relaxation, 3 runs (26 atoms): from 21 s (60 k-points, 6 steps) to 27 s (120 k-points, 3 steps) on 16 vCPUs, summing to 69 s.", "r²SCAN single point with band energies (26 atoms, 60 k-points, bands at 68 k-points): 18 s on 16 vCPUs (AMD EPYC).", "r²SCAN single point with density of states (26 atoms, 27 k-points, 216-point k-mesh for the density of states): 16 s on 16 vCPUs (AMD EPYC).", "r²SCAN+SOC single point with density of states (26 atoms, 27 k-points, 216-point k-mesh for the density of states): 59 s on 16 vCPUs (AMD EPYC).", "Together these used 58 vCPU-minutes."]}}